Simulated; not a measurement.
{"material": "amorphous SiO₂/largely crystalline HfO₂ with an oxide layer of Y, at 10.9×10¹⁴ cations/cm²", "family": "thinner and thicker dipole layers between amorphous silica and largely crystalline hafnia", "design": {"dopant": "Y", "codopant": null, "share": 50, "cations": 12}, "added_cations_1e14_per_cm2": {"Y": 10.88}, "method": "Learned potentials made this structure. NEP89 quenched the two films, and PET-MAD relaxed them, and then, with every mass set to 25 u, melted the middle of the stack at 5000 K, held it at 3200 K for 4.5 ps, cooled it to 1400 K in 9 ps and then to 100 K, and relaxed it. r²SCAN at 500 eV (PAW, Γ point, dipole correction) then relaxed it for up to 12 steps, towards 0.12 eV/Å. Atoms tagged 0 stayed where the potentials put them, and those tagged 2 moved as one body. The undoped stacks' and crystalline oxides' values were calculated beforehand in the DFT code, with the same PAW files. A threshold shift is the vacuum step of a blank, which is the same stack with a layer of HfO₂, less this stack's. The blank's layer has as many cations as this one. What HSE06 adds to the blank is taken from a blank with eight. No cell was tested for whether bonds still join the silica to the hafnia.", "check_against_measurements": "At this dose the method failed its check. With La, Al and Y, mean shifts from the blank were 0.37 V off, where predicting no shift gives 0.29, though the three came out in the measured order. From the stack with no layer, which wasn't the check's zero, they were 0.20 V off. The measured values were interpolated or scaled from other doses, and the other elements and quantities are unchecked at this one. Measured with Y alone, in other stacks: −0.14 V for 0.1 nm of its oxide, and −0.22 V for 0.7 nm (Zheng et al., IEEE Transactions on Electron Devices, 2022).", "limits": "There is no silicon channel, gate metal or fixed charge, and the layer was put at the interface by hand. The potentials have no explicit long-range electrostatics. PET-MAD's energies favour large dipoles more than r²SCAN's do, so it probably exaggerates differences between layers. The slab's free faces can set its gap. The melt's height is fixed by an assumed volume for each oxide, which the added thickness mostly repeats.", "note": "This is one small glass. Its step scatters from glass to glass by 0.6 to 1.2 V, depending on the layer, so only the mean of many is a prediction. A state's shares are as the DFT code divides it among the atoms, and another division would give other shares.", "zero_of_the_shifts": "The blank only adds HfO₂ to HfO₂, which should shift nothing, yet its vacuum step lies 0.41 ± 0.05 V from that of the stack with no layer, for an unknown cause. So the zero of these shifts is unsure by about that much, and those from the blank were mostly more negative than the measured ones.", "threshold_shift_of_all_cells_V": {"mean": -0.667, "standard_error": 0.079, "cells": 128, "mean_from_the_stack_with_no_layer": -0.257}, "r2SCAN": {"vacuum_step_hafnia_less_silica_eV": -0.441, "slab_gap_eV": 3.881, "highest_filled_state_shares": {"O": 0.96, "Si": 0.01, "Hf": 0.0, "Y": 0.03}, "lowest_empty_state_shares": {"O": 0.62, "Si": 0.1, "Hf": 0.03, "Y": 0.26}, "threshold_shift_V": -0.844, "largest_force_left_eV_per_angstrom": 0.191, "dopants": {"Y": {"effective_coordination_number": 5.6, "oxygen_bond_angstrom": 2.278, "share_of_its_oxygens_on_Si": 0.19, "share_of_its_oxygens_on_Hf": 0.7}}, "Si_O_Si_bridges": 45, "oxygens_on_one_Si": 6, "O_O_bonds": 0}, "structure_from_the_learned_potentials": {"cell_angstrom": [10.5, 10.5, 31.0], "elements": "O O Si Si Si Si O Si O O O Si O O O O O O O O Si Si Si Si O O O O O O O Si O O O O O O Si O Si O O O Si Si Si Si O O Si Si Si O O O Si O O O O O O Si Si Si O O O O O O Hf O O O Hf O Hf O O Hf Hf O Hf O O O O Hf O Hf Hf O O O O O O O O O O O O O O O O Hf O O Hf Hf O Hf O O O O Hf Hf Hf O Hf Hf Hf Hf O O O O O O Hf O O O O Hf Hf O O Hf Y O O Y Y Y O O O O O O Y O O Y Y Y Y O O Y O Y O O O Y O O", "tags": "010000111110011101010010010000100010011011011011111011111011000100110000112111222221222122211122112221212111111212222112121212211211222112112121111111111111111111111111111111", "positions_angstrom": [[1.488, 1.186, 7.182], [3.461, 0.945, 10.602], [5.208, 3.607, 6.526], [2.001, 6.512, 8.747], [0.108, 1.765, 7.877], [2.524, 10.424, 6.956], [0.022, 3.685, 11.424], [10.385, 0.52, 11.93], [2.608, 3.653, 11.058], [7.961, 4.317, 12.001], [5.368, 2.148, 16.534], [10.142, 4.735, 8.177], [2.964, 9.984, 8.475], [8.685, 8.377, 11.245], [4.771, 9.533, 10.462], [9.297, 7.042, 13.645], [0.076, 7.246, 5.383], [0.554, 5.035, 14.597], [6.92, 10.474, 6.395], [7.238, 0.009, 13.57], [5.449, 0.636, 6.729], [6.545, 5.991, 6.668], [3.737, 4.784, 11.468], [3.738, 6.014, 6.391], [5.057, 3.62, 8.143], [6.46, 3.682, 10.17], [7.717, 6.801, 5.912], [5.443, 2.107, 6.05], [2.614, 6.814, 5.559], [1.752, 9.341, 6.025], [2.261, 7.309, 10.088], [5.653, 4.68, 9.206], [9.348, 0.839, 7.368], [1.266, 7.563, 7.751], [7.368, 0.14, 10.834], [9.539, 5.99, 7.356], [3.376, 6.123, 7.976], [0.785, 7.672, 12.224], [9.248, 4.56, 10.995], [9.103, 8.836, 6.498], [7.491, 0.875, 12.264], [0.685, 2.122, 9.408], [10.342, 3.314, 7.396], [1.184, 1.468, 11.818], [6.479, 3.658, 11.779], [9.23, 7.217, 6.312], [3.885, 10.192, 11.696], [10.323, 6.441, 14.835], [4.49, 5.332, 10.135], [9.081, 4.374, 9.383], [1.22, 2.771, 10.829], [4.172, 0.146, 9.354], [2.283, 7.44, 11.674], [8.96, 4.277, 18.037], [0.142, 10.1, 13.226], [9.058, 1.394, 12.444], [9.677, 7.366, 12.096], [7.96, 9.428, 8.592], [4.234, 0.313, 13.102], [9.934, 10.375, 10.472], [6.523, 4.466, 6.1], [3.907, 4.44, 5.964], [3.986, 0.092, 6.209], [8.472, 9.628, 10.189], [1.427, 7.761, 6.134], [8.323, 10.082, 7.166], [5.045, 4.25, 12.349], [3.04, 6.085, 12.204], [5.176, 6.732, 6.201], [1.083, 5.178, 8.787], [6.45, 5.825, 8.319], [5.37, 0.556, 8.348], [7.444, 1.807, 21.482], [9.22, 5.619, 21.923], [7.457, 4.271, 23.795], [4.068, 5.794, 19.754], [5.643, 9.739, 20.389], [9.223, 8.114, 21.628], [7.458, 8.052, 25.174], [0.463, 6.805, 23.592], [3.958, 4.277, 23.804], [5.708, 5.388, 24.078], [3.956, 8.055, 25.18], [7.291, 0.488, 19.963], [5.708, 0.144, 24.086], [0.458, 4.276, 23.804], [9.208, 1.506, 25.566], [2.255, 8.198, 21.721], [2.207, 1.511, 25.574], [3.958, 2.807, 25.198], [5.708, 1.508, 25.564], [0.462, 7.045, 21.458], [7.434, 7.108, 21.474], [2.2, 2.933, 21.632], [2.208, 9.203, 25.611], [2.208, 3.956, 25.617], [7.427, 3.127, 19.8], [9.145, 2.954, 21.719], [9.204, 3.951, 25.616], [0.461, 9.53, 23.794], [3.95, 1.558, 23.611], [5.626, 8.2, 21.789], [2.206, 6.761, 25.557], [5.411, 10.256, 18.242], [7.456, 1.553, 23.609], [9.237, 0.461, 21.919], [7.358, 0.324, 16.082], [5.692, 5.655, 21.84], [5.69, 2.989, 21.628], [5.757, 4.421, 20.095], [3.916, 0.593, 20.128], [3.946, 6.806, 23.594], [4.112, 8.871, 17.477], [0.46, 8.053, 25.179], [5.71, 9.199, 25.606], [2.208, 0.149, 24.092], [7.458, 9.526, 23.788], [2.202, 5.698, 21.844], [7.209, 8.484, 19.88], [3.956, 9.53, 23.794], [2.271, 9.697, 20.328], [0.458, 2.806, 25.198], [3.932, 1.956, 21.573], [9.209, 6.756, 25.546], [0.43, 1.852, 21.49], [9.208, 5.387, 24.078], [2.207, 5.393, 24.083], [3.947, 7.033, 21.442], [5.703, 0.464, 22.01], [5.711, 3.953, 25.617], [0.666, 0.522, 19.912], [3.973, 8.52, 19.788], [5.706, 6.759, 25.544], [0.46, 1.558, 23.611], [7.458, 2.804, 25.194], [0.293, 3.147, 19.854], [9.008, 8.014, 17.984], [9.206, 9.196, 25.604], [7.506, 5.763, 19.922], [9.188, 4.352, 20.194], [9.209, 0.143, 24.087], [2.439, 10.176, 18.152], [7.456, 6.8, 23.59], [0.68, 0.712, 17.745], [1.846, 9.384, 14.537], [9.64, 6.09, 11.146], [9.164, 0.541, 18.098], [9.156, 0.592, 14.854], [0.622, 7.134, 17.824], [2.078, 4.425, 19.966], [9.236, 2.439, 15.943], [5.706, 7.565, 17.246], [2.929, 8.868, 12.193], [1.728, 2.294, 17.33], [2.166, 0.411, 21.993], [0.226, 5.847, 19.812], [7.704, 6.155, 17.7], [6.511, 2.162, 12.386], [5.97, 4.692, 17.987], [3.888, 1.617, 18.019], [7.653, 2.393, 17.516], [5.476, 0.648, 14.909], [4.015, 5.683, 17.557], [3.855, 9.806, 15.716], [4.06, 3.178, 19.59], [7.449, 9.483, 17.716], [0.859, 7.634, 15.276], [0.21, 3.997, 16.512], [0.712, 8.413, 19.738], [2.785, 7.454, 17.334], [0.523, 10.415, 15.918], [9.264, 9.675, 20.126], [9.495, 6.109, 16.231], [1.859, 5.067, 17.739]]}, "structure_after_r2SCAN": {"cell_angstrom": [10.5, 10.5, 31.0], "elements": "O O Si Si Si Si O Si O O O Si O O O O O O O O Si Si Si Si O O O O O O O Si O O O O O O Si O Si O O O Si Si Si Si O O Si Si Si O O O Si O O O O O O Si Si Si O O O O O O Hf O O O Hf O Hf O O Hf Hf O Hf O O O O Hf O Hf Hf O O O O O O O O O O O O O O O O Hf O O Hf Hf O Hf O O O O Hf Hf Hf O Hf Hf Hf Hf O O O O O O Hf O O O O Hf Hf O O Hf Y O O Y Y Y O O O O O O Y O O Y Y Y Y O O Y O Y O O O Y O O", "tags": "010000111110011101010010010000100010011011011011111011111011000100110000112111222221222122211122112221212111111212222112121212211211222112112121111111111111111111111111111111", "positions_angstrom": [[1.488, 1.186, 7.182], [3.435, 0.936, 10.583], [5.208, 3.607, 6.526], [2.001, 6.512, 8.747], [0.108, 1.765, 7.877], [2.524, 10.424, 6.956], [-0.0, 3.656, 11.414], [10.326, 0.504, 12.011], [2.596, 3.63, 11.089], [7.974, 4.411, 11.952], [5.188, 2.203, 16.558], [10.142, 4.735, 8.177], [2.964, 9.984, 8.475], [8.663, 8.329, 11.089], [4.745, 9.502, 10.424], [8.978, 6.887, 13.313], [0.076, 7.246, 5.383], [0.199, 4.965, 14.536], [6.92, 10.474, 6.395], [7.09, -0.0, 13.542], [5.449, 0.636, 6.729], [6.545, 5.991, 6.668], [3.721, 4.779, 11.467], [3.738, 6.014, 6.391], [5.057, 3.62, 8.143], [6.462, 3.695, 10.168], [7.717, 6.801, 5.912], [5.443, 2.107, 6.05], [2.614, 6.814, 5.559], [1.752, 9.341, 6.025], [2.214, 7.297, 10.1], [5.653, 4.68, 9.206], [9.348, 0.839, 7.368], [1.266, 7.563, 7.751], [7.334, 0.155, 10.828], [9.539, 5.99, 7.356], [3.376, 6.123, 7.976], [0.734, 7.634, 12.272], [9.269, 4.563, 10.939], [9.103, 8.836, 6.498], [7.417, 0.883, 12.27], [0.689, 2.105, 9.414], [10.342, 3.314, 7.396], [1.134, 1.441, 11.865], [6.498, 3.719, 11.777], [9.23, 7.217, 6.312], [3.862, 10.159, 11.662], [9.694, 6.22, 14.65], [4.461, 5.312, 10.119], [9.061, 4.316, 9.342], [1.207, 2.727, 10.856], [4.172, 0.146, 9.354], [2.241, 7.44, 11.686], [8.427, 4.221, 17.887], [0.026, 10.042, 13.287], [8.991, 1.368, 12.509], [9.64, 7.316, 11.924], [7.96, 9.428, 8.592], [4.371, 0.322, 12.973], [9.894, 10.401, 10.524], [6.523, 4.466, 6.1], [3.907, 4.44, 5.964], [3.986, 0.092, 6.209], [8.448, 9.661, 10.177], [1.427, 7.761, 6.134], [8.323, 10.082, 7.166], [5.058, 4.311, 12.344], [3.013, 6.082, 12.204], [5.176, 6.732, 6.201], [1.083, 5.178, 8.787], [6.45, 5.825, 8.319], [5.37, 0.556, 8.348], [6.867, 2.17, 21.372], [8.61, 5.922, 21.746], [6.898, 4.599, 23.636], [3.463, 6.102, 19.596], [5.161, 10.048, 20.203], [8.688, 8.394, 21.503], [6.898, 8.38, 25.015], [-0.097, 7.133, 23.433], [3.398, 4.605, 23.645], [5.149, 5.716, 23.919], [3.396, 8.383, 25.02], [6.775, 0.915, 19.782], [5.148, 0.472, 23.927], [-0.102, 4.604, 23.645], [8.648, 1.834, 25.407], [1.707, 8.514, 21.546], [1.647, 1.839, 25.415], [3.398, 3.135, 25.039], [5.148, 1.836, 25.405], [-0.081, 7.346, 21.299], [6.919, 7.354, 21.278], [1.644, 3.247, 21.511], [1.648, 9.531, 25.452], [1.648, 4.284, 25.458], [6.829, 3.445, 19.698], [8.6, 3.287, 21.569], [8.644, 4.279, 25.457], [-0.099, 9.858, 23.635], [3.39, 1.886, 23.452], [5.111, 8.499, 21.559], [1.647, 7.089, 25.398], [5.019, 10.406, 18.081], [6.897, 1.881, 23.45], [8.682, 0.816, 21.792], [7.036, 0.235, 16.044], [5.135, 5.972, 21.666], [5.106, 3.32, 21.526], [5.164, 4.713, 19.949], [3.434, 0.859, 19.964], [3.386, 7.134, 23.434], [3.562, 9.147, 17.401], [-0.1, 8.381, 25.02], [5.15, 9.527, 25.447], [1.648, 0.477, 23.932], [6.898, 9.854, 23.628], [1.642, 6.015, 21.69], [6.791, 8.816, 19.726], [3.396, 9.858, 23.635], [1.736, 10.009, 20.169], [-0.102, 3.134, 25.039], [3.375, 2.251, 21.41], [8.649, 7.084, 25.387], [-0.106, 2.178, 21.345], [8.648, 5.715, 23.919], [1.648, 5.721, 23.924], [3.405, 7.342, 21.282], [5.186, 0.769, 21.835], [5.151, 4.281, 25.458], [0.142, 0.852, 19.742], [3.432, 8.792, 19.61], [5.146, 7.087, 25.385], [-0.1, 1.886, 23.452], [6.898, 3.132, 25.035], [-0.248, 3.436, 19.698], [8.379, 7.634, 17.549], [8.647, 9.524, 25.445], [6.923, 6.024, 19.679], [8.62, 4.633, 20.033], [8.65, 0.471, 23.928], [1.987, 10.45, 18.045], [6.896, 7.128, 23.431], [0.147, 0.907, 17.592], [1.452, 9.02, 14.779], [9.766, 6.085, 10.921], [8.688, 0.241, 18.018], [8.908, 0.38, 14.894], [0.041, 7.382, 17.706], [1.537, 4.712, 19.842], [9.299, 2.046, 16.251], [5.052, 7.717, 17.121], [2.893, 8.865, 12.164], [1.361, 2.475, 17.211], [1.63, 0.73, 21.817], [-0.338, 6.124, 19.671], [7.119, 5.864, 17.3], [6.528, 2.232, 12.378], [5.192, 4.873, 17.834], [3.444, 1.889, 17.88], [7.213, 2.048, 17.683], [5.233, 0.705, 14.911], [3.429, 6.011, 17.38], [3.431, 10.077, 15.626], [3.481, 3.432, 19.505], [6.904, 9.156, 17.508], [-0.016, 7.479, 15.336], [-0.213, 4.031, 16.49], [0.146, 8.718, 19.558], [2.188, 7.825, 16.775], [0.15, 10.119, 16.053], [8.718, 10.023, 20.077], [8.526, 5.648, 15.617], [1.292, 5.379, 17.613]]}, "run_times": ["melt and quench of 2 cells with the learned potential PET-MAD, 64 runs (174 atoms): 2,222 to 5,512 s each on 4 vCPUs (AMD EPYC, Intel Xeon).", "r²SCAN relaxation, 128 runs (174 atoms): 111 to 937 s each on 16 vCPUs (AMD EPYC, Intel Xeon).", "HSE06 single point, 4 runs (174 atoms): 446 to 554 s each on 16 vCPUs (AMD EPYC)."]}